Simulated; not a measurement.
{"formula": "Pd2PtAgAu4", "space_group": "P4/mmm", "property": "Mössbauer parameters", "of": {"nucleus": "197Au"}, "method": {"name": "r²SCAN", "program": "dft", "known_error": "Those of linear gold(I) were 11 to 38% too small, and those of square-planar gold(III) up to 1.9 mm/s off, most of all where the measured one is near zero."}, "notes": ["Spin–orbit coupling is left out, which can move the gradients at and beside Pt and Au. In our tests it moved some heavy elements' by next to nothing, and Bi's in Bi₂Se₃ by over half.", "Where the asymmetry is near 1, the signs and Vzz's axis say little."], "structure": {"cell": {"a": 4.041, "c": 8.064}, "sites": [["Pd", "1a", 0, 0, 0], ["Pd", "1d", 0.5, 0.5, 0.5], ["Pt", "1b", 0, 0, 0.5], ["Ag", "1c", 0.5, 0.5, 0], ["Au", "4i", 0, 0.5, 0.2524]], "relaxed_in": "r²SCAN", "starting_structure": "a calculated one from the Alexandria database"}, "values": {"sites": {"Au": {"isomer_shift_mm_per_s": null, "quadrupole_splitting_mm_per_s": 0.49, "Vzz_1e21_V_per_m2": 4.11, "asymmetry": 0.84, "Vzz_axis": "at right angles to c"}}}, "ground_state": {"method": "r²SCAN", "program": "dft", "energy_above_hull_meV_per_atom": 30, "magnetic_order": "none"}, "notes_on_the_results": {"notes": ["The parameters are for atoms at rest. Velocities are for the γ ray of 77.3 keV. The splitting has the sign of eQVzz, for the ground level's tabulated quadrupole moment Q of +547 mb (Stone, IAEA, INDC(NDS)-0833, 2021).", "At Au the isomer shift comes out as +0.06 mm/s.", "By Löwdin's projections in the DFT code, Au's d orbitals hold 9.74 electrons, and dxy + dx²−y² − (dxz + dyz)/2 − dz² is 0.00, with z along the axis of Vzz. These counts move charge from anions to cations, so they compare only between sites with like neighbours, and to about 0.03 electron. A positive imbalance makes Vzz more positive, but uneven p orbitals, which aren't counted, often outweigh it.", "The isomer shift is against a source in Pt, from the density at the nucleus by a straight line that is fitted to the measured shifts of 12 sites. It misses those by nearly a fifth of their range, so the shift isn't given as a value."]}, "run_times": {"this_property": ["r²SCAN single point with electric field gradients (8 atoms, 2,800 k-points): 1.8 min on 4 vCPUs (Intel Xeon).", "r²SCAN single point with electric field gradients on a coarser k-mesh as a check (8 atoms, 1,440 k-points): 54 s on 4 vCPUs (Intel Xeon).", "r²SCAN single point (8 atoms, 648 k-points): 21 s on 4 vCPUs (AMD EPYC).", "Together these used 12 vCPU-minutes."]}}